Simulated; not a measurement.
{"formula": "NaCo3(HAsO4)2(AsO4)", "space_group": "C2/c", "property": "orbital make-up of the electronic states", "method": {"name": "r²SCAN+U (U = 2.3 eV on Co), with Löwdin's projections of the states", "program": "our DFT code", "known_error": "In our tests on eleven compounds of Cr to Ni, VASP's U, which acts on other orbitals than our DFT code's, gave the d states 1 to 9 points more of the valence edge, in one made the lowest empty state another band's, and moved the d states' centre up by up to 0.4 eV and the anion's p down by up to 0.6 in the five where those were compared, while another choice of orbitals often changes a share by 10 to 60% of itself."}, "notes": ["Our DFT code projects the states on free atoms' orbitals, made orthogonal by Löwdin's method, and our own script averages over energy, so counts and shares are approximate.", "A shell's centre is the mean energy of the middle 80% of its filled states, over all its element's atoms, and its marks are the means around their 10% and 90% points. Its count includes its share of the bonds, so a formally empty shell has one too.", "Energies are from the valence-band top, and states are counted down to −12 eV, or −17 for As 4s. A shell may have gaps between its marks, so its centre is a mean and needn't be a level. Weight in a distant band can pull a mark far out, and the centre too.", "The U lowers the filled states of the shell that it acts on and raises the empty ones, so these figures depend on its size.", "The shares of the highest filled and the lowest empty state are means over any states that are degenerate with them. Those within 0.3 eV can differ, since a flatter band nearby can outweigh that state.", "The remaining notes are on the crystal's structure and ground state.", "In our tests on oxides, the gap in r²SCAN with a U missed measured ones by 0.5 eV on average, and was about as often too wide as too narrow.", "r²SCAN+U can choose the wrong magnetic order, or give one to a crystal that really has none."], "caution": "Some of these results are doubtful; see the notes after them.", "structure": {"cell": {"a": 12.037, "b": 12.39, "c": 6.789, "beta": 113.03}, "sites": [["Na", "4e", 0, -0.0065, 0.25], ["Co", "4e", 0, 0.7166, 0.25], ["Co", "8f", 0.2062, 0.1617, 0.6151], ["H", "8f", 0.1145, 0.4941, 0.8068], ["As", "4e", 0, 0.3146, 0.25], ["As", "8f", 0.2173, 0.1145, 0.1117], ["O", "8f", 0.0341, 0.2379, 0.4745], ["O", "8f", 0.1167, 0.3973, 0.2726], ["O", "8f", 0.1316, 0.4087, 0.8377], ["O", "8f", 0.1461, 0.0037, 0.5957], ["O", "8f", 0.152, 0.1773, 0.8737], ["O", "8f", 0.2124, 0.1878, 0.3152]], "relaxed_in": "r²SCAN+U (U = 2.3 eV on Co)", "starting_structure": "a calculated one from the Materials Project"}, "values": {"filled_shells": {"Co 3d": {"electrons_per_atom": 7.2, "centre_eV": -2.41, "lower_mark_eV": -5.2, "upper_mark_eV": -0.2}, "H 1s": {"electrons_per_atom": 0.4, "centre_eV": -7.91, "lower_mark_eV": -10.0, "upper_mark_eV": -4.9}, "As 4s": {"electrons_per_atom": 0.5, "centre_eV": -9.58, "lower_mark_eV": -10.1, "upper_mark_eV": -7.0}, "As 4p": {"electrons_per_atom": 1.2, "centre_eV": -5.67, "lower_mark_eV": -7.3, "upper_mark_eV": -3.0}, "O 2p": {"electrons_per_atom": 5.1, "centre_eV": -3.51, "lower_mark_eV": -7.2, "upper_mark_eV": -1.2}}, "shares_within_0.3_eV_of_the_valence_band_top_percent": {"Co 3d": 73, "O 2p": 26, "the rest": 1}, "shares_within_0.3_eV_of_the_conduction_band_bottom_percent": {"Co 3d": 28, "As 4s": 14, "O 2p": 11, "H 1s": 2, "As 4p": 1, "the rest": 44}, "shares_of_the_highest_filled_state_percent": {"Co 3d": 68, "O 2p": 31, "the rest": 1}, "shares_of_the_lowest_empty_state_percent": {"As 4s": 19, "O 2p": 12, "H 1s": 4, "the rest": 65}}, "ground_state": {"method": "r²SCAN+U", "program": "our DFT code", "energy_above_hull_meV_per_atom": 0, "magnetic_order": "antiferromagnetic"}, "notes_on_the_results": {"notes": ["What a shell has below the lowest energy that is counted, as in the 2s bands of N, O and F, is left out, so its count can be short. That limit may run through a band here, so the marks and centres of H 1s may depend on it.", "The rest of the states lies in shells that aren't named, such as most elements' outer s, or in no orbital, as between the atoms. At the conduction-band bottom it is so large that the named shells are a poor description. Most metals' empty p shells aren't projected on, so their neighbours' counts and shares take in part of that weight.", "The remaining notes are on the crystal's structure and ground state.", "The electrons with a U may settle in several states, and this is the lowest that a search found in this cell."]}, "run_times": {"this_property": ["Our DFT code, r²SCAN+U single point with density of states (84 atoms, 3×3×3 k-mesh, 245-point k-mesh for the density of states, spin-polarised): 19 min on 16 vCPUs (AMD EPYC)."]}}